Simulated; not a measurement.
{"formula": "ScFe5", "space_group": "F-43m", "property": "magnetocrystalline anisotropy and orbital moments", "method": {"name": "r²SCAN with spin–orbit coupling, by second variation with a local stand-in for r²SCAN's exchange–correlation kernel in the spins' response", "program": "dft", "known_error": "We haven't tested its orbital moments against measurements."}, "notes": ["Orbital moments are means over a site's atoms, within atomic spheres, in second variation, and positive where parallel to the atom's spin.", "The finest k-mesh has 512 points, with 56 empty bands and a smearing of 0.1 eV.", "An element's sites are numbered as they come in the structure.", "The remaining notes are on the crystal's structure and ground state.", "r²SCAN puts the magnetic metals Cr, Fe and Co too low in energy beside many of their compounds, so one that has been made can seem unstable, most of all where that element is among its competing phases.", "r²SCAN can give a metal moments that are too large, or that the real one lacks, and can choose the wrong order."], "caution": "The crystal's structure or ground state is in some doubt; see the notes after the results.", "values": {"anisotropy_constant_MJ_per_m3": null, "spin_magnetisation_T": 1.68, "orbital_moments_μB": {"spins along a": {"Fe1": 0.041, "Fe2": 0.031}}}, "structure": {"cell": {"a": 6.834}, "sites": [["Sc", "4a", 0, 0, 0], ["Fe", "4c", 0.25, 0.25, 0.25], ["Fe", "16e", 0.6248, 0.6248, 0.6248]], "relaxed_in": "r²SCAN", "starting_structure": "a calculated one from the Alexandria database"}, "ground_state": {"method": "r²SCAN", "program": "dft", "energy_above_hull_meV_per_atom": 42, "magnetic_order": "ferrimagnetic"}, "notes_on_the_results": {"notes": ["Spin–orbit coupling is added to the collinear state by second variation. In r²SCAN the spin moments within atomic spheres are Sc −0.54, Fe1 3.08, Fe2 2.52 μB.", "The crystal and its order are cubic, so to second order in the coupling no direction is favoured. The fourth-order constant that is left isn't calculated. In a metal it is usually some hundredths of a MJ/m³, but can be much more where an atom has a large orbital moment.", "The remaining notes are on the crystal's structure and ground state.", "Learned potentials relaxed some other structures of this formula and put them higher, and DFT didn't calculate them, so one may still be lower."]}, "run_times": {"this_property": ["r²SCAN single point with force-theorem magnetic anisotropy (6 atoms, 8×8×8 k-mesh, spin-polarised): 56 s on 4 vCPUs (AMD EPYC)."]}}